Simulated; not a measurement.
{"formula": "C14H24AuKN2O6S2", "space_group": "P-1", "property": "Mössbauer parameters", "of": {"nucleus": "197Au"}, "method": {"name": "r²SCAN+rVV10", "program": "dft", "known_error": "Those of linear gold(I) were 11 to 38% too small, and those of square-planar gold(III) up to 1.9 mm/s off, most of all where the measured one is near zero."}, "notes": ["Spin–orbit coupling is left out, which can move the gradients at and beside Au. In our tests it moved some heavy elements' by next to nothing, and Bi's in Bi₂Se₃ by over half.", "The line was fitted to shifts from −1.47 to +2.45 mm/s, so one outside that range may be further off.", "The remaining notes are on the crystal's structure and ground state.", "In our tests on compounds of Rh, Ir, Pd, Pt or Au with oxygen or a halogen, the gap in r²SCAN+rVV10 was typically 30 to 50% narrower than HSE06's, which may itself be too wide."], "structure": {"cell": {"a": 7.046, "b": 7.996, "c": 10.222, "alpha": 74.93, "beta": 70.05, "gamma": 72.86}, "sites": [["K", "1a", 0, 0, 0], ["Au", "1h", 0.5, 0.5, 0.5], ["C", "2i", 0.0759, 0.6638, 0.298], ["C", "2i", 0.1034, 0.823, 0.3355], ["C", "2i", 0.1126, 0.4241, 0.8127], ["C", "2i", 0.2309, 0.0822, 0.2393], ["C", "2i", 0.2804, 0.3546, 0.8854], ["C", "2i", 0.3358, 0.1885, 0.103], ["C", "2i", 0.3951, 0.7896, 0.6737], ["O", "2i", 0.079, 0.2801, 0.7733], ["O", "2i", 0.2048, 0.2411, 0.0137], ["O", "2i", 0.2052, 0.927, 0.2103], ["N", "2i", 0.2822, 0.817, 0.7838], ["H", "2i", 0.0304, 0.5102, 0.1164], ["H", "2i", 0.0299, 0.5676, 0.3947], ["H", "2i", 0.0485, 0.0976, 0.614], ["H", "2i", 0.0783, 0.162, 0.2882], ["H", "2i", 0.1605, 0.5237, 0.7184], ["H", "2i", 0.197, 0.7781, 0.4103], ["H", "2i", 0.2235, 0.5976, 0.2306], ["H", "2i", 0.3258, 0.045, 0.3125], ["H", "2i", 0.3166, 0.4679, 0.9067], ["H", "2i", 0.3616, 0.3057, 0.1259], ["H", "2i", 0.4221, 0.2812, 0.8182], ["H", "2i", 0.4881, 0.1108, 0.0517], ["S", "2i", 0.438, 0.2395, 0.4842]], "relaxed_in": "r²SCAN+rVV10", "starting_structure": "a measured one from the Crystallography Open Database"}, "values": {"sites": {"Au": {"isomer_shift_mm_per_s": null, "quadrupole_splitting_mm_per_s": -5.87, "Vzz_1e21_V_per_m2": -54.1, "asymmetry": 0.37, "Vzz_axis": "towards a neighbouring S"}}}, "ground_state": {"method": "r²SCAN+rVV10", "program": "dft", "energy_above_hull_meV_per_atom": 238, "magnetic_order": "none"}, "notes_on_the_results": {"notes": ["The parameters are for atoms at rest. Velocities are for the γ ray of 77.3 keV. The splitting has the sign of eQVzz, for the ground level's tabulated quadrupole moment Q of +547 mb (Stone, IAEA, INDC(NDS)-0833, 2021).", "At Au the isomer shift comes out as +2.76 mm/s.", "By Löwdin's projections in the DFT code, Au's d orbitals hold 9.69 electrons, and dxy + dx²−y² − (dxz + dyz)/2 − dz² is +0.24, with z along the axis of Vzz. These counts move charge from anions to cations, so they compare only between sites with like neighbours, and to about 0.03 electron. A positive imbalance makes Vzz more positive, but uneven p orbitals, which aren't counted, often outweigh it.", "The isomer shift is against a source in Pt, from the density at the nucleus by a straight line that is fitted to the measured shifts of 12 sites. It misses those by nearly a fifth of their range, so the shift isn't given as a value."]}, "run_times": {"this_property": ["r²SCAN+rVV10 single point with electric field gradients (50 atoms, 90 k-points): 1.8 min on 4 vCPUs (Intel Xeon).", "r²SCAN+rVV10 single point (50 atoms, 90 k-points): 34 s on 16 vCPUs (AMD EPYC).", "Together these used 16 vCPU-minutes."]}}